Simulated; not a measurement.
{"formula": "Rb2TiBr6", "space_group": "Fm-3m", "property": "band gap", "method": {"name": "HSE06, without phonons or spin–orbit coupling, but for the values that name the coupling", "program": "dft", "known_error": "We have no test on such crystals, and in our tests on other compounds of early transition metals HSE06 was usually wider than the measured gap, mostly an edge of absorption, by 0.4 to 1.0 eV."}, "structure": {"cell": {"a": 10.394}, "sites": [["Rb", "8c", 0.25, 0.25, 0.25], ["Ti", "4a", 0, 0, 0], ["Br", "24e", 0.2416, 0, 0]], "relaxed_in": "r²SCAN+rVV10", "starting_structure": "a calculated one from the Materials Cloud three-dimensional crystals database, as copied in the data set Massive Atomic Diversity"}, "values": {"band_gap_eV": 2.6, "gap_type": "indirect, but nearly direct", "valence_top_at": "Γ", "conduction_bottom_at": "X", "least_direct_gap_eV": 2.63, "least_direct_gap_at": "X", "band_gap_with_spin_orbit_eV": 2.52}, "ground_state": {"method": "r²SCAN+rVV10", "program": "dft", "energy_above_hull_meV_per_atom": 0, "band_gap_eV": 1.69, "magnetic_order": "none"}, "notes_on_the_results": {"notes": ["The gap with spin–orbit coupling is HSE06's, less the 0.08 eV that the coupling takes from the gap in r²SCAN on this structure."]}, "run_times": {"this_property": ["HSE06 single point with band energies (9 atoms, 3×3×3 k-mesh, bands at 3 k-points): 12 s on 16 vCPUs (AMD EPYC).", "r²SCAN single point, 2 runs (9 atoms): 5 s (3×3×3 k-mesh) and 6 s (5×5×5 k-mesh) on 4 vCPUs (AMD EPYC).", "r²SCAN single point with band energies, 2 runs (9 atoms, 3×3×3 k-mesh): 6 s (bands at 6 k-points) and 7 s (bands at 21 k-points) on 4 vCPUs (AMD EPYC).", "r²SCAN+SOC single point with band energies (9 atoms, 3×3×3 k-mesh, with a search for the band edges over many further k-points): 7 s on 16 vCPUs (AMD EPYC).", "Together these used 6.7 vCPU-minutes.", "Of these, the runs added for a study of the band edges with spin–orbit coupling (methods run: r²SCAN, r²SCAN+SOC) used 3.5 vCPU-minutes.", "A calculation may also rest on runs that weren't added for it."]}}